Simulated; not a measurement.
{"film": "amorphous In–Ga–Zn oxide (In:Ga:Zn = 2:1:2)", "defect": "one H in an oxygen vacancy", "method": "Plane-wave PAW DFT in VASP 6.6.1, with the potentials In_d, Ga_d_GW, Zn, O and H, at 450 eV, in a periodic amorphous cell of about 72 metal atoms, made self-consistent at the one k-point (¼, ¼, ¼). Each run begins with a rough one in PBEsol, which in a charged cell gives a BRMIX warning, as it starts from neutral atoms. Every run is a single point at a structure that r²SCAN relaxed in our DFT code, in a cell that a learned potential had quenched. A defect's structure is a minimum from a search about one site. It needn't be the lowest there, nor its charge the stable one. The cell has one defect for about 100 O, and a uniform background cancels any charge. Its O are matched to the perfect film's by the least movement, which also names any vacant site, and a distance from the defect is from the nearest of that site and its H. r²SCAN and LAK are meta-GGAs, and HSE06 is a screened hybrid. A quadrupole coupling, as NMR sees it, is C_Q = eQV_zz/h, where V_zz is the largest principal value in size of the electric field gradient at the nucleus, with the atoms at rest and no spin. η is that tensor's asymmetry, from 0 to 1, and near 1 the sign of C_Q means little. Q is 2.85783 for ²H, −25.58 for ¹⁷O, 772 for ¹¹⁵In, 107 for ⁷¹Ga and 122 for ⁶⁷Zn, in mb (Pyykkö, Mol. Phys. 116, 1328, 2018), the last good to 8%. The cores are frozen, so their polarisation is left out. The atoms described are any H, any hydroxyl's O, the nearest metal to any H on metal and, where electrons are trapped, the nearby metal or pair of metals whose spheres gain most s electrons in r²SCAN. Beside an H, those must also match the metals that hold the electrons in our DFT code. If that leaves no O or no metal, the most changed one is added, which is that within 4 Å whose 1s level the defect moves most, up or down. In, Ga and Zn count as bonded to O within 2.65, 2.35 and 2.5 Å, and to H within 2.45, 2.2 and 2.25, and H to O within 1.3.", "film's_making": "The film is modelled by 7 cubic, periodic and stoichiometric cells of 161 atoms, with no surface and no hydrogen of their own. A learned potential cooled each from a melt, at 10 K/ps from 1,900 to 700 K, at no pressure. 1 more of this film's cells was dropped for beginning to crystallise. r²SCAN relaxed the cells to zero pressure, though a cube keeps a shear stress of about 1 GPa, and aged them: it put a vacancy (neutral, and +2) or a proton at each O, or a hydride beside each metal atom, relaxed, undid that and relaxed again, and kept any form that was over 0.04 eV lower with no O–O or metal–metal bond. A wider search can still find lower ones. A sputtered or ALD film isn't made so, and its structure may differ.", "known_errors": "Against PySCF's r²SCAN with all electrons in 11 small molecules, the gradients at In, Ga and Zn were on average 10 to 12% too small with the usual potentials, and 2 to 4% with semicore ones, which free the next s and p shells. With either they were about 4% too small at O, and 3% too large at H. In four cells of amorphous InGaZnO₄, semicore potentials raised In's by 10%, Ga's by 9% and Zn's by 4%. No value here is corrected for that. In five defects' cells with the usual potentials, a cutoff of 600 eV or four k-points moved an element's in r²SCAN by under 1% on average. No larger cell was tried, and no second code has repeated a film.", "lab_check": "Against seven measured couplings of Zn, Ga and O in crystalline oxides and hydroxides, r²SCAN's median miss was 20%, which misses our bar of 15%, LAK's 20% and HSE06's 18%. r²SCAN's were 20 to 26% too small at three Ga, 43% at the one Zn, and up to 17% too large at three O. With semicore potentials, which we tried afterwards, its median miss was 18%. We found none at In or H, or in a film.", "series": "Quadrupole couplings: single H atoms in oxygen vacancies in amorphous In–Ga–Zn oxide (In:Ga:Zn = 2:1:2)", "cell": {"name": "cell 5, site 114", "atoms_with_no_defect": "In28 Ga14 Zn28 O91", "side_Å": 12.76, "film's_density_g/cm³": 6.03}, "charge": "+1", "hydrogen_is": "H on metal", "metals_about_the_vacant_site_in_the_perfect_film": "Ga2Zn", "atoms_within_4_Å_of_the_defect_or_described_below,_by_their_numbers_in_this_cell,_xyz_in_Å": "the vacant site: 0.34 0.25 -0.27; H 160: 0.00 0.00 0.00; Ga 33: -0.03 1.26 0.99; Zn 46: -1.22 -0.92 -1.05; O 124: 0.48 2.80 0.09; Ga 28: 1.92 2.33 -1.18; O 83: -0.62 -0.04 -2.87; O 146: 1.11 0.88 2.40; Zn 50: 1.27 -2.47 -0.25; O 88: -2.34 -1.48 0.61; O 122: 2.28 -1.41 1.01; O 153: -1.64 1.59 1.86; O 108: -2.24 1.73 -1.08; O 86: 1.62 -1.78 -2.15; O 101: -0.54 -2.85 -0.93; O 111: 3.10 1.55 0.23; In 17: 0.90 -1.24 2.71; Zn 66: -2.66 -0.17 1.92; O 90: 2.63 1.20 -2.48; Ga 37: 3.50 -0.08 0.92; In 26: 1.43 -0.17 -3.50; O 71: 0.51 2.91 -2.59; O 100: 0.38 -3.01 1.81; O 96: -1.16 -0.77 3.36; In 5: -1.41 1.94 -3.11; O 81: -3.01 -1.17 -1.98; In 24: -1.47 -3.43 0.99; In 15: -2.38 3.12 0.50", "about_this_form": ["The film doesn't go back once this defect is undone, so its changes include a lasting rearrangement."], "nuclei": [{"nucleus": "²H of atom 160", "is": "an H on metal", "neighbours_(and_how_many_O_each_metal_has)": "Ga at 1.61 Å (3 O), Zn at 1.86 Å (4 O); nearest O at 2.78 and 2.83 Å", "C_Q_MHz": {"r²SCAN": 0.077, "LAK": 0.08, "HSE06": 0.079}, "η": {"r²SCAN": 0.13, "LAK": 0.12, "HSE06": 0.13}}, {"nucleus": "¹⁷O of atom 71", "is": "the most changed O within 4 Å", "neighbours_(and_how_many_O_each_metal_has)": "Zn at 1.95 Å (4 O), Ga at 2.07 Å (5 O), In at 2.21 Å (6 O), In at 2.29 Å (6 O)", "from_the_defect_Å": 3.53, "in_the_perfect_film": "Zn at 1.90 Å (4 O), In at 2.04 Å (6 O), In at 2.08 Å (5 O)", "moved_from_there_Å": 0.32, "in_the_perfect_film_in_r²SCAN": {"C_Q_MHz": 4.34, "η": 0.35}, "C_Q_MHz": {"r²SCAN": -2.13, "LAK": -2.02, "HSE06": -2.25}, "η": {"r²SCAN": 0.48, "LAK": 0.52, "HSE06": 0.44}}, {"nucleus": "⁷¹Ga of atom 33", "is": "the nearest metal to an H on metal", "neighbours": "O at 1.85, 1.85 and 1.86 Å; H at 1.61 Å; nearest metal In at 3.03 Å", "from_the_defect_Å": 1.61, "in_the_perfect_film": "O at 1.82, 1.84, 1.86 and 1.88 Å; nearest metal In at 2.91 Å", "moved_from_there_Å": 0.3, "in_the_perfect_film_in_r²SCAN": {"C_Q_MHz": 15.8, "η": 0.6}, "C_Q_MHz": {"r²SCAN": -7.4, "LAK": -7.3, "HSE06": -7.3}, "η": {"r²SCAN": 0.63, "LAK": 0.65, "HSE06": 0.65}}], "other_atoms_within_4_Å": {"columns": "the atom (and its neighbours), its distance from the defect in Å, C_Q in MHz in the perfect film in r²SCAN, the same here in r²SCAN, LAK and HSE06, and η here in r²SCAN", "rows": ["Zn 46 (4 O and 1 H, was 5 O) 1.86 16.9 12.3 12.5 12.4 0.64", "O 124 (Ga2Zn2, was InGaZn2) 2.58 4.11 3.47 3.36 3.61 0.44", "Ga 28 (5 O, was 4 O) 2.77 23.3 -22.2 -22.4 -23.1 1.00", "O 83 (In3Zn) 2.78 -2.66 1.90 -1.78 2.05 0.97", "O 146 (InGa2) 2.78 5.51 5.86 5.60 6.01 0.38", "Zn 50 (5 O) 2.79 19.2 -21.9 -22.3 -22.7 0.56", "O 88 (In2Zn2) 2.83 -2.24 -2.04 -1.95 -2.14 0.29", "O 122 (In2GaZn) 2.86 2.83 2.94 2.67 3.10 0.44", "O 153 (InGaZn2) 2.95 -2.32 2.35 2.21 2.53 0.95", "O 108 (In3) 3.03 3.98 4.24 3.96 4.46 0.54", "O 86 (In2Zn2, was In2GaZn) 3.04 -2.98 2.59 2.32 2.78 0.80", "O 101 (InZn3) 3.05 1.70 1.61 1.58 1.66 0.83", "O 111 (InGa2) 3.09 5.31 5.40 5.04 5.63 0.39", "In 17 (5 O) 3.11 126 -137 -137 -144 0.26", "Zn 66 (4 O) 3.29 31.2 27.9 28.6 28.3 0.77", "O 90 (In2Ga) 3.32 5.93 6.59 6.15 6.87 0.15", "Ga 37 (4 O) 3.39 -11.3 -16.5 -16.4 -17.2 0.48", "In 26 (5 O) 3.43 -309 106 105 111 0.12", "O 100 (In2Zn2) 3.53 3.17 4.01 3.81 4.15 0.63", "O 96 (InZn3) 3.64 2.92 2.40 2.13 2.58 0.77", "In 5 (6 O) 3.74 -145 -134 -133 -141 0.01", "O 81 (In3Zn) 3.79 -2.05 -2.27 -2.05 -2.47 0.73", "In 24 (6 O) 3.86 197 202 199 213 0.68", "In 15 (5 O, was 6 O) 3.95 170 162 160 170 0.58"]}, "run_times": ["r²SCAN ground state, with core levels and field gradients, in VASP, 2 runs (161 atoms): 564 to 663 s each on 16 vCPUs (AMD EPYC, Intel Xeon).", "LAK ground state, with core levels and field gradients, in VASP (161 atoms): 970 s on 16 vCPUs (AMD EPYC).", "HSE06 ground state, with core levels and field gradients, in VASP (161 atoms): 1,939 s on 16 vCPUs (Intel Xeon)."]}